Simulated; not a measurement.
{"formula": "Mg2Ag9Sn", "space_group": "P4/mmm", "property": "Bader charges", "method": {"name": "r²SCAN, with Bader's analysis of the density", "program": "our DFT code", "known_error": "In our tests on over 100 crystals, our DFT code's and VASP's mean charges of an element differed by 0.01 e in the median, and by about 0.3 e at most, in perchlorates, where our DFT code's match a calculation with all the electrons."}, "notes": ["Sites are numbered by element in the order of the structure's list, and are given only where an element's atoms differ by 0.05 e or more.", "A Bader charge is not an oxidation state: in a salt it's usually smaller, and in an alloy it also counts how the atoms share the space.", "Our own script averages the atoms' charges, and gives any maximum of the density on a bond between two like atoms of a non-metal or metalloid to those atoms.", "Electrons between the atoms, as in an electride, count as an atom's unless the density has a maximum there.", "The values leave out spin–orbit coupling.", "The remaining notes are on the crystal's structure and ground state.", "r²SCAN puts grey tin, the reference for Sn, about 0.1 eV per atom too far below white tin, the metal (against the real difference in Mehl et al., arXiv:2010.07168). So a metal's formation energy can be about 0.1 eV too high for each Sn atom, as our fit to measured intermetallics also finds, with a wide scatter. That changes its energy above the hull only where elemental Sn is a competing phase."], "values": {"mean_charges_e": {"Mg": 1.57, "Ag": -0.37, "Sn": 0.23}, "charges_of_unlike_sites_e": {"Ag1": -0.1, "Ag2": -0.55, "Ag3": -0.47, "Ag4": -0.31}, "mean_basin_volumes_Å3": {"Mg": 6.2, "Ag": 20.2, "Sn": 20.6}}, "structure": {"cell": {"a": 4.185, "c": 12.266}, "sites": [["Mg", "2g", 0, 0, 0.3367], ["Ag", "1c", 0.5, 0.5, 0], ["Ag", "2e", 0, 0.5, 0.5], ["Ag", "2h", 0.5, 0.5, 0.3372], ["Ag", "4i", 0, 0.5, 0.1736], ["Sn", "1a", 0, 0, 0]], "relaxed_in": "r²SCAN", "starting_structure": "a calculated one from the Alexandria database"}, "ground_state": {"method": "r²SCAN", "program": "our DFT code", "energy_above_hull_meV_per_atom": 18, "magnetic_order": "none"}, "run_times": {"this_property": ["Our DFT code, r²SCAN single point with Bader charges (12 atoms, 384 k-points): 44 s on 4 vCPUs (Intel Xeon)."]}}